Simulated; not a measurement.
{"formula": "NiTa2O6", "space_group": "P4_2/mnm", "property": "the elastic constants, and the bulk, shear and Young's moduli, in a hybrid", "method": {"name": "small strains in a hybrid, starting from the crystal as relaxed in r²SCANh", "program": "dft", "run_in": "r²SCANh", "as_run": ["The DFT code strained the relaxed crystal in r²SCANh. Its stresses aren't corrected for its coarse k-mesh, since r²SCAN may not hold this insulator's state."], "in_general": "The crystal is strained slightly along each independent direction, in the hybrid that relaxed it and its own magnetic order. Each cell's atoms are relaxed on a coarse k-mesh, and r²SCAN's change of stress on a fine one corrects for that, except in a magnetic or correlated insulator, or where a strain nearly closes r²SCAN's gap. The moduli are Hill's means at 0 K. The DFT code relaxes the crystal and each strained cell's atoms, and gives the stresses. Our own scripts combine them and fit the constants."}, "notes": ["The DFT code strained the relaxed crystal in r²SCANh. Its stresses aren't corrected for its coarse k-mesh, since r²SCAN may not hold this insulator's state."], "values": {"bulk_modulus_in_GPa": 217, "shear_modulus_in_GPa": 99, "Young's_modulus_in_GPa": 257}, "structure": {"cell": {"a": 4.716, "c": 9.086}, "sites": [["Ni", "2a", 0, 0, 0], ["Ta", "4e", 0, 0, 0.3314], ["O", "4f", 0.3098, 0.3098, 0], ["O", "8j", 0.2973, 0.2973, 0.3259]], "relaxed_in": "r²SCANh", "starting_structure": "a measured one from the Crystallography Open Database"}, "notes_on_the_results": {"notes": ["Elastic constants in GPa (atoms relaxed under strains of about 1%, x along a and y in the plane of a and b, averaged over magnetic domains): C₁₁ = 277, C₁₂ = 183, C₁₃ = 158, C₃₃ = 417, C₄₄ = 93.0, C₆₆ = 203.", "A polycrystal, by Hill's mean: bulk modulus 217 GPa, shear modulus 98.5 GPa, Young's modulus 257 GPa, Poisson's ratio 0.30."]}, "run_times": {"this_calculation": ["r²SCANh relaxation in a fixed cell for the elastic constants, 7 runs (36 atoms, 12 k-points, spin-polarised): from 17 min (6 steps) to 39 min (10 steps) on 16 vCPUs (AMD EPYC), summing to 3.3 h."]}}